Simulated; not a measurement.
{"series": "A free film of monoclinic (P2₁/c) ZrO2 with (110) faces, 8 layers of cations thick, at its crystal's own lattice, with n × (O replaced by NH) on each face of the cell", "what_changes": "the number n", "about": "These values are gathered from the members' own records, and the series may have further members that aren't given here. A pair of members is compared in the methods that have both. The methods disagree on it if two put it in opposite orders, each by more than any stated margin, and it's otherwise too close to tell if one is within that margin. Signs are counted likewise. A percentage is null where the mean size is within the margin. Agreement between methods doesn't show that they're right.", "quantities": [{"quantity": "the mean surface energy of its two faces, against free NH3 and H2O at 0 K, in J/m²", "methods_and_checks": ["Single points, in VASP unless another code is named, on r²SCAN+rVV10 structures that the learned potential PET-MAD searched, at 0 K with static nuclei. One-shot HSE06 is HSE06's energy and levels on r²SCAN+rVV10's orbitals, without self-consistency. It hasn't been checked against measurements. A search with twice the effort, from another seed, found a lower form, by over 0.02 J/m², in 3 of 34 films with an ending or moved ions that keep their phase. The largest gain was 0.09 J/m², or 8% of their mean surface energy. The records give the forms so found, but a film with no such start may have missed as much."], "members": [{"member": "n = 1", "r²SCAN+rVV10": 2.21, "r²SCAN": 2.003, "PBEsol": 1.835, "LDA": 2.019, "one-shot HSE06": 1.85, "HSE06": 1.849}, {"member": "n = 3", "r²SCAN+rVV10": 3.106, "r²SCAN": 2.933, "PBEsol": 2.663, "LDA": 2.855, "one-shot HSE06": 2.727, "HSE06": 2.727}], "agreement": {"margin": 0.02, "all methods": {"on_each_member's_sign": {"agree": 2, "disagree": 0}, "on_each_pair's_order": {"agree": 1, "disagree": 0}}, "r²SCAN against r²SCAN+rVV10": {"on_each_member's_sign": {"agree": 2, "disagree": 0}, "on_each_pair's_order": {"agree": 1, "disagree": 0}, "mean_difference": -0.19, "mean_absolute_difference_as_percent_of_the_mean_size": 7.1, "mean_absolute_difference_in_changes_between_members_as_percent_of_their_mean_size": 3.8}, "PBEsol against r²SCAN+rVV10": {"on_each_member's_sign": {"agree": 2, "disagree": 0}, "on_each_pair's_order": {"agree": 1, "disagree": 0}, "mean_difference": -0.409, "mean_absolute_difference_as_percent_of_the_mean_size": 15.4, "mean_absolute_difference_in_changes_between_members_as_percent_of_their_mean_size": 7.6}, "LDA against r²SCAN+rVV10": {"on_each_member's_sign": {"agree": 2, "disagree": 0}, "on_each_pair's_order": {"agree": 1, "disagree": 0}, "mean_difference": -0.221, "mean_absolute_difference_as_percent_of_the_mean_size": 8.3, "mean_absolute_difference_in_changes_between_members_as_percent_of_their_mean_size": 6.7}, "one-shot HSE06 against r²SCAN+rVV10": {"on_each_member's_sign": {"agree": 2, "disagree": 0}, "on_each_pair's_order": {"agree": 1, "disagree": 0}, "mean_difference": -0.369, "mean_absolute_difference_as_percent_of_the_mean_size": 13.9, "mean_absolute_difference_in_changes_between_members_as_percent_of_their_mean_size": 2.1}, "HSE06 against r²SCAN+rVV10": {"on_each_member's_sign": {"agree": 2, "disagree": 0}, "on_each_pair's_order": {"agree": 1, "disagree": 0}, "mean_difference": -0.37, "mean_absolute_difference_as_percent_of_the_mean_size": 13.9, "mean_absolute_difference_in_changes_between_members_as_percent_of_their_mean_size": 2.0}}}, {"quantity": "the film's energy over the compound's usual crystal, against free NH3 and H2O at 0 K, in meV per cation", "methods_and_checks": ["Single points, in VASP unless another code is named, on r²SCAN+rVV10 structures that the learned potential PET-MAD searched, at 0 K with static nuclei. One-shot HSE06 is HSE06's energy and levels on r²SCAN+rVV10's orbitals, without self-consistency. It hasn't been checked against measurements. A search with twice the effort, from another seed, found a lower form, by over 0.02 J/m², in 3 of 34 films with an ending or moved ions that keep their phase. The largest gain was 0.09 J/m², or 8% of their mean surface energy. The records give the forms so found, but a film with no such start may have missed as much."], "members": [{"member": "n = 1", "r²SCAN+rVV10": 664.4, "r²SCAN": 602.3, "PBEsol": 551.7, "LDA": 607.2, "one-shot HSE06": 556.3, "HSE06": 555.9}, {"member": "n = 3", "r²SCAN+rVV10": 933.7, "r²SCAN": 881.8, "PBEsol": 800.6, "LDA": 858.4, "one-shot HSE06": 819.9, "HSE06": 820.0}], "agreement": {"margin": 3.0, "all methods": {"on_each_member's_sign": {"agree": 2, "disagree": 0}, "on_each_pair's_order": {"agree": 1, "disagree": 0}}, "r²SCAN against r²SCAN+rVV10": {"on_each_member's_sign": {"agree": 2, "disagree": 0}, "on_each_pair's_order": {"agree": 1, "disagree": 0}, "mean_difference": -57.0, "mean_absolute_difference_as_percent_of_the_mean_size": 7.1, "mean_absolute_difference_in_changes_between_members_as_percent_of_their_mean_size": 3.8}, "PBEsol against r²SCAN+rVV10": {"on_each_member's_sign": {"agree": 2, "disagree": 0}, "on_each_pair's_order": {"agree": 1, "disagree": 0}, "mean_difference": -123.0, "mean_absolute_difference_as_percent_of_the_mean_size": 15.4, "mean_absolute_difference_in_changes_between_members_as_percent_of_their_mean_size": 7.6}, "LDA against r²SCAN+rVV10": {"on_each_member's_sign": {"agree": 2, "disagree": 0}, "on_each_pair's_order": {"agree": 1, "disagree": 0}, "mean_difference": -66.2, "mean_absolute_difference_as_percent_of_the_mean_size": 8.3, "mean_absolute_difference_in_changes_between_members_as_percent_of_their_mean_size": 6.7}, "one-shot HSE06 against r²SCAN+rVV10": {"on_each_member's_sign": {"agree": 2, "disagree": 0}, "on_each_pair's_order": {"agree": 1, "disagree": 0}, "mean_difference": -111.0, "mean_absolute_difference_as_percent_of_the_mean_size": 13.9, "mean_absolute_difference_in_changes_between_members_as_percent_of_their_mean_size": 2.1}, "HSE06 against r²SCAN+rVV10": {"on_each_member's_sign": {"agree": 2, "disagree": 0}, "on_each_pair's_order": {"agree": 1, "disagree": 0}, "mean_difference": -111.0, "mean_absolute_difference_as_percent_of_the_mean_size": 13.9, "mean_absolute_difference_in_changes_between_members_as_percent_of_their_mean_size": 1.9}}}, {"quantity": "the film's gap, in eV", "methods_and_checks": ["Single points, in VASP unless another code is named, on r²SCAN+rVV10 structures that the learned potential PET-MAD searched, at 0 K with static nuclei. One-shot HSE06 is HSE06's energy and levels on r²SCAN+rVV10's orbitals, without self-consistency. The crystals' ionisation energies in HSE06, one-shot or self-consistent, against 9 from photoemission on oxides and GaN: 7% off on average (our mark is 10%), and 3 are too large in size; the changes between them are 71% off (mark 50%), and 24 of 27 go the right way. This missed our marks. A search with twice the effort, from another seed, found a lower form, by over 0.02 J/m², in 3 of 34 films with an ending or moved ions that keep their phase. The largest gain was 0.09 J/m², or 8% of their mean surface energy. The records give the forms so found, but a film with no such start may have missed as much. With hydrogen on the faces, the levels depend on which of several nearly tied arrangements is lowest. In 33 of our first 94 watered films with several forms, those within 0.1 eV of each other differed by over 0.5 eV in the vacuum's step, and by up to 1.9 eV, or 30% of an ionisation energy. One-shot gaps are wider than self-consistent ones by 10% in TiO2, 32% in CeO2, and within 5% of them in our other compounds that had both."], "members": [{"member": "n = 1", "r²SCAN+rVV10": 3.9, "one-shot HSE06": 4.95, "HSE06": 4.81}, {"member": "n = 3", "r²SCAN+rVV10": 3.72, "one-shot HSE06": 4.59, "HSE06": 4.48}], "agreement": {"margin": 0.05, "all methods": {"on_each_member's_sign": {"agree": 2, "disagree": 0}, "on_each_pair's_order": {"agree": 1, "disagree": 0}}, "one-shot HSE06 against r²SCAN+rVV10": {"on_each_member's_sign": {"agree": 2, "disagree": 0}, "on_each_pair's_order": {"agree": 1, "disagree": 0}, "mean_difference": 0.96, "mean_absolute_difference_as_percent_of_the_mean_size": 25.2, "mean_absolute_difference_in_changes_between_members_as_percent_of_their_mean_size": 100.0}, "HSE06 against r²SCAN+rVV10": {"on_each_member's_sign": {"agree": 2, "disagree": 0}, "on_each_pair's_order": {"agree": 1, "disagree": 0}, "mean_difference": 0.835, "mean_absolute_difference_as_percent_of_the_mean_size": 21.9, "mean_absolute_difference_in_changes_between_members_as_percent_of_their_mean_size": 83.3}}}, {"quantity": "the crystal's ionisation energy through the film's faces, as their mean, in eV", "methods_and_checks": ["Single points, in VASP unless another code is named, on r²SCAN+rVV10 structures that the learned potential PET-MAD searched, at 0 K with static nuclei. One-shot HSE06 is HSE06's energy and levels on r²SCAN+rVV10's orbitals, without self-consistency. The crystals' ionisation energies in HSE06, one-shot or self-consistent, against 9 from photoemission on oxides and GaN: 7% off on average (our mark is 10%), and 3 are too large in size; the changes between them are 71% off (mark 50%), and 24 of 27 go the right way. This missed our marks. A search with twice the effort, from another seed, found a lower form, by over 0.02 J/m², in 3 of 34 films with an ending or moved ions that keep their phase. The largest gain was 0.09 J/m², or 8% of their mean surface energy. The records give the forms so found, but a film with no such start may have missed as much. With hydrogen on the faces, the levels depend on which of several nearly tied arrangements is lowest. In 33 of our first 94 watered films with several forms, those within 0.1 eV of each other differed by over 0.5 eV in the vacuum's step, and by up to 1.9 eV, or 30% of an ionisation energy. One-shot gaps are wider than self-consistent ones by 10% in TiO2, 32% in CeO2, and within 5% of them in our other compounds that had both."], "members": [{"member": "n = 1", "r²SCAN+rVV10": 5.82, "one-shot HSE06": 6.55, "HSE06": 6.47}, {"member": "n = 3", "r²SCAN+rVV10": 5.42, "one-shot HSE06": 6.15, "HSE06": 6.02}], "agreement": {"margin": 0.05, "all methods": {"on_each_member's_sign": {"agree": 2, "disagree": 0}, "on_each_pair's_order": {"agree": 1, "disagree": 0}}, "one-shot HSE06 against r²SCAN+rVV10": {"on_each_member's_sign": {"agree": 2, "disagree": 0}, "on_each_pair's_order": {"agree": 1, "disagree": 0}, "mean_difference": 0.73, "mean_absolute_difference_as_percent_of_the_mean_size": 13.0, "mean_absolute_difference_in_changes_between_members_as_percent_of_their_mean_size": 0.0}, "HSE06 against r²SCAN+rVV10": {"on_each_member's_sign": {"agree": 2, "disagree": 0}, "on_each_pair's_order": {"agree": 1, "disagree": 0}, "mean_difference": 0.625, "mean_absolute_difference_as_percent_of_the_mean_size": 11.1, "mean_absolute_difference_in_changes_between_members_as_percent_of_their_mean_size": 12.5}}}, {"quantity": "the energy of the change from the bare film, against free NH3 and H2O at 0 K, in eV for each (O replaced by NH)", "methods_and_checks": ["Single points, in VASP unless another code is named, on r²SCAN+rVV10 structures that the learned potential PET-MAD searched, at 0 K with static nuclei. One-shot HSE06 is HSE06's energy and levels on r²SCAN+rVV10's orbitals, without self-consistency. It hasn't been checked against measurements. A search with twice the effort, from another seed, found a lower form, by over 0.02 J/m², in 3 of 34 films with an ending or moved ions that keep their phase. The largest gain was 0.09 J/m², or 8% of their mean surface energy. The records give the forms so found, but a film with no such start may have missed as much."], "members": [{"member": "n = 1", "r²SCAN+rVV10": 1.198, "r²SCAN": 1.23, "PBEsol": 1.112, "LDA": 1.097, "one-shot HSE06": 1.149, "HSE06": 1.15}, {"member": "n = 3", "r²SCAN+rVV10": 1.118, "r²SCAN": 1.155, "PBEsol": 1.034, "LDA": 1.036, "one-shot HSE06": 1.086, "HSE06": 1.088}], "agreement": {"margin": 0.03, "all methods": {"on_each_member's_sign": {"agree": 2, "disagree": 0}, "on_each_pair's_order": {"agree": 1, "disagree": 0}}, "r²SCAN against r²SCAN+rVV10": {"on_each_member's_sign": {"agree": 2, "disagree": 0}, "on_each_pair's_order": {"agree": 1, "disagree": 0}, "mean_difference": 0.0345, "mean_absolute_difference_as_percent_of_the_mean_size": 3.0, "mean_absolute_difference_in_changes_between_members_as_percent_of_their_mean_size": 6.2}, "PBEsol against r²SCAN+rVV10": {"on_each_member's_sign": {"agree": 2, "disagree": 0}, "on_each_pair's_order": {"agree": 1, "disagree": 0}, "mean_difference": -0.085, "mean_absolute_difference_as_percent_of_the_mean_size": 7.3, "mean_absolute_difference_in_changes_between_members_as_percent_of_their_mean_size": 2.5}, "LDA against r²SCAN+rVV10": {"on_each_member's_sign": {"agree": 2, "disagree": 0}, "on_each_pair's_order": {"agree": 1, "disagree": 0}, "mean_difference": -0.0915, "mean_absolute_difference_as_percent_of_the_mean_size": 7.9, "mean_absolute_difference_in_changes_between_members_as_percent_of_their_mean_size": 23.7}, "one-shot HSE06 against r²SCAN+rVV10": {"on_each_member's_sign": {"agree": 2, "disagree": 0}, "on_each_pair's_order": {"agree": 1, "disagree": 0}, "mean_difference": -0.0405, "mean_absolute_difference_as_percent_of_the_mean_size": 3.5, "mean_absolute_difference_in_changes_between_members_as_percent_of_their_mean_size": 21.2}, "HSE06 against r²SCAN+rVV10": {"on_each_member's_sign": {"agree": 2, "disagree": 0}, "on_each_pair's_order": {"agree": 1, "disagree": 0}, "mean_difference": -0.039, "mean_absolute_difference_as_percent_of_the_mean_size": 3.4, "mean_absolute_difference_in_changes_between_members_as_percent_of_their_mean_size": 22.5}}}, {"quantity": "the mean surface stress, in N/m", "methods_and_checks": ["Single points, in VASP unless another code is named, on r²SCAN+rVV10 structures that the learned potential PET-MAD searched, at 0 K with static nuclei. One-shot HSE06 is HSE06's energy and levels on r²SCAN+rVV10's orbitals, without self-consistency. It hasn't been checked against measurements. A search with twice the effort, from another seed, found a lower form, by over 0.02 J/m², in 3 of 34 films with an ending or moved ions that keep their phase. The largest gain was 0.09 J/m², or 8% of their mean surface energy. The records give the forms so found, but a film with no such start may have missed as much."], "members": [{"member": "n = 1", "r²SCAN+rVV10": -0.85}, {"member": "n = 3", "r²SCAN+rVV10": -0.63}]}]}